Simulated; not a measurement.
{"formula": "LaAu5Zn", "space_group": "I-4m2", "property": "orbital make-up of the electronic states", "method": {"name": "r²SCAN, with Löwdin's projections of the states", "program": "our DFT code", "known_error": "In our tests on 61 crystals, our DFT code and VASP agreed within 0.05 eV on a centre and 1 point on a share nine times in ten, but another choice of orbitals often changes a share by 10 to 60% of itself, and typically moves a centre by 0.1 eV, or by 0.3 for an early metal's d and 0.7 for a metal's p."}, "notes": ["Our DFT code projects the states on free atoms' orbitals, made orthogonal by Löwdin's method, and our own script averages over energy, so counts and shares are approximate.", "A shell's centre is the mean energy of the middle 80% of its filled states, over all its element's atoms, and its marks are the means around their 10% and 90% points. Its count includes its share of the bonds, so a formally empty shell has one too.", "In our tests against measurement (in arXiv:1505.05245 and arXiv:2007.11150), r²SCAN put the d states of Zn and Cd 1.6 to 3.2 eV too high.", "Energies are from the Fermi level, and states are counted down to −12 eV, or −17 for La 5d and Zn 3d. A shell may have gaps between its marks, so its centre is a mean and needn't be a level. Weight in a distant band can pull a mark far out, and the centre too.", "Densities of states are of both spins, and are converged to about 5%, except beside narrow peaks and in dips. Those at the Fermi level are averaged over about 0.1 eV, so beside a steep edge they take in its tail.", "The d shell of La is wide enough to take in part of the neighbours' states, so its weight in the filled states and at the Fermi level can be too high.", "The f shell of La is empty in the free atom, so its count is mixed in from other states, and its weight in the filled states and at the Fermi level depends much on the projection.", "These states are calculated without spin–orbit coupling, which would split Au 5d."], "caution": "Some of these results are doubtful; see the notes after them.", "structure": {"cell": {"a": 7.16, "c": 5.345}, "sites": [["La", "2a", 0, 0, 0], ["Au", "2c", 0, 0.5, 0.25], ["Au", "8g", 0.3041, 0.3041, 0], ["Zn", "2d", 0, 0.5, 0.75]], "relaxed_in": "r²SCAN", "starting_structure": "a calculated one, made by putting other elements into a structure from the Materials Project or the Crystallography Open Database and relaxing it with the learned potential PET-OMat"}, "values": {"filled_shells": {"La 5d": {"electrons_per_atom": 2.3, "centre_eV": -3.19, "lower_mark_eV": -6.5, "upper_mark_eV": -0.2}, "La 4f": {"electrons_per_atom": 0.2, "centre_eV": -2.79, "lower_mark_eV": -5.8, "upper_mark_eV": -0.2}, "Au 5d": {"electrons_per_atom": 9.7, "centre_eV": -4.58, "lower_mark_eV": -6.2, "upper_mark_eV": -2.8}, "Zn 3d": {"electrons_per_atom": 10.0, "centre_eV": -7.45, "lower_mark_eV": -7.7, "upper_mark_eV": -6.6}}, "states_at_the_fermi_level_per_eV_per_atom": 0.36, "mean_states_per_eV_per_atom_in_ranges_from_the_fermi_level": {"−1.5 to 0 eV": 0.34, "−0.3 to 0 eV": 0.45, "0 to 0.3 eV": 0.34, "0 to 1.5 eV": 0.34}, "shares_at_the_fermi_level_percent": {"La 5d": 36, "Au 5d": 13, "La 4f": 4, "the rest": 48}, "states_at_the_fermi_level_per_eV_per_atom_of_its_element": {"La 5d": 0.9, "La 4f": 0.094, "Au 5d": 0.065, "Zn 3d": 0.004}}, "ground_state": {"method": "r²SCAN", "program": "our DFT code", "energy_above_hull_meV_per_atom": 2, "magnetic_order": "none"}, "notes_on_the_results": {"notes": ["Within 1.5 eV of the Fermi level the density of states, per eV and atom and averaged over about 0.1 eV, is highest (0.50) at −0.40 eV. Within 1.5 eV of the Fermi level it is lowest (0.21) at −0.95 eV.", "The rest of the states lies in shells that aren't named, such as most elements' outer s, or in no orbital, as between the atoms. At the Fermi level it is so large that the named shells are a poor description. Most metals' empty p shells aren't projected on, so their neighbours' counts and shares take in part of that weight."]}, "run_times": {"this_property": ["Our DFT code, r²SCAN single point with density of states (7 atoms, 8×8×8 k-mesh, 15×15×15 k-mesh for the density of states): 25 s on 16 vCPUs (AMD EPYC)."]}}